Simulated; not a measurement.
{"formula": "In2Ga4Bi", "space_group": "P2/m", "property": "relaxed structure and formation energy", "method": {"name": "r²SCAN", "program": "dft", "known_error": "On alloys and other crystals with few anions or none in our tests, it missed measured formation enthalpies by 0.05 eV per atom and volumes by 1.5% on average. Its competing phases and elements may have used any of our builds. Put on one zero, their energies agreed within 0.13 meV per atom in nine of ten, but about one magnetic run in fifty ended in another state."}, "notes": ["The hull is built from a list of measured and predicted phases of these elements, in the same method. Most of those were relaxed by a learned potential and then loosely by DFT, which in a few left the potential's cell as it was.", "Without spin–orbit coupling, which lowers free atoms of Tl, Pb, Bi and Po, the cohesive energy is too high.", "The states at the Fermi level are averaged over about 0.1 eV.", "A label such as Ga1 counts that element's sites, in the structure's order.", "The formation energy is relative to tetragonal In, α-Ga and rhombohedral Bi.", "Our list of phases has no other structure of this formula, so none was compared."], "values": {"formation_energy_eV_per_atom": 0.116, "energy_above_hull_meV_per_atom": 144, "cohesive_energy_eV_per_atom": 2.52, "band_gap_eV": 0.0, "states_at_fermi_level_per_eV_per_atom": 0.4, "unenhanced_sommerfeld_coefficient_mJ_per_K2_per_mol_of_atoms": 0.94, "density_g_per_cm3": 7.32, "volume_Å3_per_atom": 23.24, "magnetic_order": "none", "formation_energy_with_spin_orbit_eV_per_atom": 0.119, "band_gap_with_spin_orbit_eV": 0.0, "states_at_fermi_level_with_spin_orbit_per_eV_per_atom": 0.4, "dimensions_of_bonding": 3, "is_polar": false, "nearest_neighbours_Å": {"Ga–Ga": 2.78, "Ga–Bi": 3.06, "In–Ga": 3.06}, "neighbours": {"In": "5 Ga (2 at 3.06, 2 at 3.07 and 1 at 3.43 Å) and 6 In at 3.13 to 3.44 Å", "Ga1": "6 Ga (2 at 2.78, 2 at 2.79 and 2 at 3.24 Å) and 2 Bi at 3.06 Å", "Ga2": "6 Ga (2 at 2.78, 2 at 2.79 and 2 at 3.24 Å) and 4 In (2 at 3.06 and 2 at 3.07 Å)", "Bi": "4 Ga at 3.06 Å and 4 Bi (2 at 3.24 and 2 at 3.44 Å)"}, "lowest_mixture_of_other_formulas": [{"formula": "Ga", "share_of_atoms": 0.571}, {"formula": "InBi", "space_group": "F-43m", "share_of_atoms": 0.286, "formation_energy_eV_per_atom": -0.087, "structure_is_from": "the Materials Project"}, {"formula": "In", "space_group": "Cmce", "share_of_atoms": 0.143, "formation_energy_eV_per_atom": -0.019, "lies_below_the_elements_reference": true, "structure_is_by_analogy": true}], "energy_above_that_mixture_meV_per_atom": 144}, "structure": {"cell": {"a": 3.24, "b": 3.438, "c": 14.689, "beta": 96.18}, "sites": [["In", "2m", 0.2957, 0, 0.5919], ["Ga", "2m", 0.4124, 0, 0.8266], ["Ga", "2n", 0.1375, 0.5, 0.2744], ["Bi", "1e", 0.5, 0.5, 0]], "relaxed_in": "r²SCAN", "before_relaxation": {"source": "a calculated one from the Alexandria database", "space_group": "P2/m", "cell": {"a": 3.566, "b": 3.262, "c": 14.254, "beta": 95.6}, "sites": [["In", "2m", 0.2872, 0, 0.5909], ["Ga", "2m", 0.4108, 0, 0.8429], ["Ga", "2n", 0.1416, 0.5, 0.2688], ["Bi", "1b", 0, 0.5, 0]]}}, "notes_on_the_results": {"notes": ["DFT reaches this structure both by itself and after a learned potential has taken the relaxation's first steps. No distortion of lower symmetry was looked for, except any that an order of spins or orbitals brings, so the crystal may be unstable against one.", "The values with spin–orbit coupling rest on a further run, with no atom moved. All the others leave it out. The coupling's change in the states at the Fermi level is only rough, above all near a band's edge, since its tetrahedra aren't corrected for the bands' curvature.", "The crystal's structure is within 0.1 Å of space group Cmmm.", "The InBi in the mixture lies 63 meV per atom below a measured form, which is in space group P4/nmm (COD 9008957).", "No moments survive from a start with parallel spins."]}, "run_times": {"relaxation_and_ground_state": ["The learned potential PET-MAD, first guess at the structure, which DFT may not use (7 atoms): 15 s on 4 vCPUs (AMD EPYC).", "r²SCAN single point, 4 runs (7 atoms): from 9 s (70 k-points, spin-polarised) to 14 s (216 k-points, spin-polarised, light settings) on 4 vCPUs (AMD EPYC), summing to 43 s.", "r²SCAN relaxation, 5 runs (7 atoms): from 14 s (252 k-points, 8 steps) to 32 s (252 k-points, 19 steps) on 16 vCPUs (AMD EPYC), summing to 1.7 min.", "r²SCAN relaxation, 2 runs (7 atoms, 98 k-points): 15 s (7 steps) and 21 s (8 steps) on 4 vCPUs (AMD EPYC).", "r²SCAN single point with band energies (7 atoms, 288 k-points, bands at 392 k-points): 10 s on 16 vCPUs (AMD EPYC).", "r²SCAN single point with density of states (7 atoms, 126 k-points, 1,008-point k-mesh for the density of states): 9 s on 16 vCPUs (AMD EPYC).", "r²SCAN+SOC single point with density of states (7 atoms, 126 k-points, 1,008-point k-mesh for the density of states): 29 s on 16 vCPUs (AMD EPYC).", "Together these used 46 vCPU-minutes."]}}